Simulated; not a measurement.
{"formula": "FeSO4", "space_group": "Cmcm", "property": "magnetic ordering temperature, exchange couplings and magnons", "method": {"name": "r²SCAN+U (U = 2.5 eV on Fe) fit to collinear orders' energies, with a classical Monte Carlo", "program": "The DFT code and UppASD 6.0.2", "known_error": "On oxides and fluorides with a U it was mostly too low, and came within a quarter of the measured ordering temperature for 7 of 9 in our first test but only 1 of 11 in a second, where it gave 0.1 to 2 times the measured one, and it was far too high for a ferromagnetic iodide."}, "notes": ["The couplings are from the energies of collinear orders, with the relaxed crystal held. 15 runs were made, in cells of up to 24 atoms. The k-meshes have 30 to 60 points.", "The magnons are from linear spin-wave theory without anisotropy.", "The Curie–Weiss temperature is much rougher than an ordering temperature, and can have the wrong sign where couplings compete.", "A coupling's neighbours are the number of such pairs that an atom of its first site has, on average.", "With the same couplings, quantum spins S would have mean-field and Curie–Weiss temperatures (S + 1)/S times as large as these classical ones.", "With a U the couplings and magnons may still be too strong. Classical spins order too low, which can hide that in the temperature.", "The remaining notes are on the crystal's structure and ground state.", "In our tests on oxides, the gap in r²SCAN with a U missed measured ones by 0.5 eV on average, and was about as often too wide as too narrow.", "r²SCAN+U can choose the wrong magnetic order, or give one to a crystal that really has none."], "values": {"neel_temperature_K": 19, "mean_field_temperature_K": 24, "curie_weiss_temperature_K": -21, "model_keeps_the_order": true, "magnon_bandwidth_meV": 4.7, "fastest_magnon_speed_km_per_s": 1.8, "slowest_magnon_speed_km_per_s": 0.61, "mean_spins_with_what_they_induce_μB": {"Fe": 4.0}, "chief_couplings": [{"pair": "Fe–Fe", "distance_Å": 3.3, "neighbours": 2, "spins": "parallel", "J_meV": 0.78}, {"pair": "Fe–Fe", "distance_Å": 4.79, "neighbours": 4, "spins": "opposed", "J_meV": 0.07}, {"pair": "Fe–Fe", "distance_Å": 5.27, "neighbours": 2, "spins": "parallel", "J_meV": -0.65}, {"pair": "Fe–Fe", "distance_Å": 5.82, "neighbours": 8, "spins": "opposed", "J_meV": -0.77}, {"pair": "Fe–Fe", "distance_Å": 6.22, "neighbours": 4, "spins": "parallel", "J_meV": 0.06}, {"pair": "Fe–Fe", "distance_Å": 6.61, "neighbours": 2, "spins": "parallel", "J_meV": -0.01}]}, "measured": ["The measured magnetic order is antiferromagnetic (Frazer and Brown, Physical Review, 1962).", "A real order can be non-collinear, or repeat over a longer distance than any of the few arrangements that are calculated.", "Measured: Curie-Weiss temperature -30.5 K (orthorhombic).", "Measured: Néel temperature 21 K (CrVO4 type)."], "structure": {"cell": {"a": 5.274, "b": 8.01, "c": 6.607}, "sites": [["Fe", "4a", 0, 0, 0], ["S", "4c", 0, 0.3491, 0.25], ["O", "8f", 0, 0.2484, 0.0651], ["O", "8g", 0.2312, 0.4574, 0.25]], "relaxed_in": "r²SCAN+U (U = 2.5 eV on Fe)", "starting_structure": "a calculated one from the Materials Project"}, "ground_state": {"method": "r²SCAN+U", "program": "dft", "energy_above_hull_meV_per_atom": 0, "magnetic_order": "antiferromagnetic"}, "notes_on_the_results": {"notes": ["They are fitted to E = −Σ J e·e over pairs of unit vectors, so a positive J favours parallel spins. There are 6 couplings, out to 6.6 Å, which take in those of longer bonds. The fit misses the energies by 0.00 meV per spin, where those energies span 7.9 meV per spin.", "All of one atom's couplings add up to: Fe +6.33 meV. In such a sum each counts as positive where it favours this order. In the model, parallel spins lie 5.9 meV per spin above this order, with the structure held.", "In the model this order is stable against every small turn, so no spiral, canting or other order lies lower."]}, "run_times": {"this_property": ["r²SCAN+U single point, 13 runs (spin-polarised): from 12 s (12 atoms, 60 k-points) to 56 s (24 atoms, 30 k-points) on 4 vCPUs (AMD EPYC), summing to 7.3 min.", "r²SCAN+U single point, 2 runs (24 atoms, 45 k-points, spin-polarised): 16 to 20 s each on 16 vCPUs (AMD EPYC).", "UppASD, classical Heisenberg Monte Carlo temperature scan with the model's ground state and spin waves (4 spins and 44 couplings per cell, supercells of some thousands of spins): 14 s on 16 vCPUs (Intel Xeon).", "Together these used 43 vCPU-minutes."]}}